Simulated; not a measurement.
{"formula": "IrPS", "space_group": "P2_13", "property": "point defect", "of": {"defect": "interstitial H"}, "method": {"name": "HSE06 supercell at one k-point, with the atoms held where r²SCAN left them after a search in PBEsol, and corrected for its size", "program": "VASP 6.6.1, with our DFT code for the band gap and the permittivities, and pydefect 0.10.1 for the correction", "known_error": "Hydrogen's levels were 0.09 eV from measured ones on average in eight semiconductors."}, "notes": ["Only its likeliest places were calculated, so a lower one may have been missed. Only the nearest neighbours are listed, so longer bonds may be left out.", "In such a compound of Ir, HSE06's gap may be too wide as well as too narrow, and the levels' depths err with it.", "The remaining notes are on the crystal's structure and ground state.", "The gap in r²SCAN is typically 20 to 30% too narrow, by our tests."], "structure": {"cell": {"a": 5.667}, "sites": [["Ir", "4a", 0.2562, 0.2562, 0.2562], ["P", "4a", 0.8616, 0.8616, 0.8616], ["S", "4a", 0.64, 0.64, 0.64]], "relaxed_in": "r²SCAN", "starting_structure": "a calculated one from the Materials Project"}, "values": {"host_band_gap_eV": 2.71, "stable_charges": [1, -1], "transition_levels": [{"charges": "+1/-1", "above_valence_band_eV": 1.87, "below_conduction_band_eV": 0.84}]}, "ground_state": {"method": "r²SCAN", "program": "our DFT code", "energy_above_hull_meV_per_atom": 14, "magnetic_order": "none"}, "notes_on_the_results": {"notes": ["Charges from +1 to −1 were calculated, in a supercell of 48 atoms whose images lie 9.8 Å apart. There, at one mean-value k-point, away from Γ, VASP relaxed 13 defect structures with PBEsol, and then, with r²SCAN, the best at each charge that the defect held. A relaxation stops, often at its first step in the second functional, once it is predicted to gain under 4 meV more in the first or 8 meV in the second, and that gain is counted. One that runs out of steps may have up to 50 meV left. The size correction (after Kumagai and Oba) uses a static permittivity of 15.6.", "VASP then ran HSE06 on three of the defect's structures and on the perfect cell, with the atoms held. Those are the states that were stable in r²SCAN or might become so, and the hybrid hasn't tested any other charge. The valence-band top is the perfect cell's highest level, moved by r²SCAN's step from its k-point to the true top, and the gap of 2.7 eV is HSE06's by our DFT code. These values leave out spin–orbit coupling, which narrows the ground state's gap by 0.06 eV.", "As the Fermi level rises through the gap, the defect's charge goes from +1 to −1. (+1/−1) lies 1.87 eV above the valence-band top and 0.84 eV below the conduction-band bottom. It takes more than one electron at once (negative U), and there the charge 0 lies 0.67 eV higher.", "Counting from the valence-band top, the study from r²SCAN's energies, in the same gap, has (+1/−1) at 1.85 eV.", "At a charge of +1, it has 1 Ir at 1.55 Å. At a charge of −1, it has 1 P at 1.41 Å.", "The remaining notes are on the crystal's structure and ground state.", "The crystal lies 14 meV per atom above another structure of this formula, one built by analogy with a form of IrSbS, in space group Pca2_1."]}, "run_times": {"this_property": ["Our DFT code, r²SCAN single point (12 atoms, 54 k-points): 9 s on 4 vCPUs (Intel Xeon).", "Our DFT code, HSE06 single point with band energies (12 atoms, 54 k-points, bands at 5 k-points): 49 s on 16 vCPUs (AMD EPYC).", "Our DFT code, r²SCAN single point with band energies (12 atoms, 5×5×5 k-mesh, bands at 4 k-points): 8 s on 4 vCPUs (Intel Xeon).", "Our DFT code, r²SCAN DFPT Γ-point phonons, permittivity and Born charges with their ground state (12 atoms, 5×5×5 k-mesh, further k-points of its own for the field's response): 25 s on 16 vCPUs (AMD EPYC).", "pydefect, finite-size charge corrections, 15 runs: 1 to 3 s each on 4 vCPUs, summing to 30 s.", "Its runs, timed or not, include those on the perfect crystal, and the semilocal search for the defect's structures."]}}